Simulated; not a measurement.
{"series": "Guests making the same hops into vacancies of amorphous Ta₄N₅, in which only the guest changes", "guest": "Zr", "host": "amorphous Ta₄N₅", "what": "One Zr atom on a site of Ta, hopping into a vacancy of that site's element beside it. A real glass needn't diffuse by vacancies, which can close up, above all when it's warm.", "method": "Plane-wave PAW DFT in our DFT code, in neutral cells at the host's own lattice, with a Gaussian smearing of 0.1 eV and no vibrational terms. r²SCAN relaxed the atoms to about 0.025 eV/Å, and ran climbing-image elastic bands to 0.06, at the one k-point (¼, ¼, ¼) and without the program's default test that a top has only one unstable direction. Its energies are single points with a search for lower electronic states, on a shifted 2×2×2 mesh, with a smooth cutoff centred on 510 eV, and are extrapolated to no smearing. PBEsol and RPBE have the same structures, scaled to the host's volume in that functional, with no relaxation or search of their own, so a very low barrier can come out negative. They start from r²SCAN's state, or for a foreign guest from V to Ni afresh, with a moment on it.", "search": "The learned potential PET-MAD-S 1.6 tried 24 random vacancies, each with up to three of its nearest like atoms. 24 stayed open at both ends of a hop with a barrier, and each took its easiest such hop. r²SCAN ran 12 of them for the host's own atom, and these are among those that it confirmed. So they aren't a fair sample of all its sites, and probably favour that atom over a guest. A guest starts from that atom's band. The potential also relaxed three bowed paths for it, and r²SCAN ran the lowest that went another way, if that was about as low. Other neighbours' hops, and the vacancy's way back round the guest, weren't tried.", "definitions": "The substitution energy is that of exchanging a host atom for the guest, with both elements as reservoirs. It and the binding count from any lower state to which the host relaxed once its atom was put back (host_settled_by_eV). A vacancy's formation energy is against its own element too. The binding is positive where the guest makes the vacancy cheaper to form. The barrier is the path's top over its start. The activation over the host's own atom is the guest's barrier, less that atom's on the same hop and less the binding. An element's reference is its crystal, relaxed in each functional: hexagonal close-packed Zr; body-centred cubic Ta. A rate is (kT/h) exp(−barrier/kT), with that prefactor assumed, for a guest that is already at the start. It ignores the hop back, and so is no rate of diffusion. Neighbours lie within 0.45 Å of the sum of the two covalent radii. Charges and volumes are Bader's, and are null where the program warned of unstable basins at or beside the guest, and for Be, whose charges proved erratic. Moments are Hirshfeld's, and in a host that is otherwise no magnet a small one on the cell alone may be an artefact. atoms_near lists those within 3.6 Å of the guest, by their x, y and z from it in Å. band is at the one k-point, and gives each image's distance of the guest from its start in Å, and its energy in eV. Of the other bands, an unfinished one was usually stopped as too high, so its top is no saddle, and one to no well ends under 0.05 eV below its top. band's_warnings are the program's own codes. estimated_change_at_a_relaxed_volume_eV comes from the pressures and the bulk modulus, and isn't included in any value.", "lab_check": "This sort of host hasn't been checked. In metallic glasses, changes between guests in the main method's mean activation over the host's own atom missed those in measured activation energies of diffusion by 105% of their size.", "known_errors": "Sites differ, and one guest's barriers in one host scatter by a median 60% of their mean. A missed path leaves a barrier too high. Twice as many bowed paths from another seed moved 48 barriers by a mean of 0.000 eV (0.0% of their mean size). Going from the one k-point to the mesh moved 1309 barriers of voids and vacancies by a mean of 0.05 eV (5% of their mean size), and a 3×3×3 mesh then moved 16 voids' barriers by a mean of 0.02 eV (1% of their mean size). VASP's r²SCAN, on the same structures, differed from 23 barriers by a mean of 0.005 eV (0.5% of their mean size). The test of a top's order left 13 voids' barriers unchanged, 12 of them in metallic glasses. Three more, in trial cells of nitrides, gave no comparison, as the repeat found a lower start. No larger cell was tried.", "the_host": {"cells": "3 periodic cells with no surface, chosen from four or five for a low energy and no strong Bragg peak, though so small a cell can be partly ordered or demixed. Learned potentials quenched them from the melt (NEP89, under 1 GPa, at about 600 K/ps), with springs to keep hot anions from pairing. The learned PET-MAD-S 1.6 annealed each briefly and kept whichever of 330 or more local disturbances, swaps of unlike atoms among them, lowered it, and r²SCAN relaxed it to about zero stress. Such a glass can still settle further, and a deposited film can be more porous, less pure or crystalline.", "atoms_in_a_cell": {"N": 65, "Ta": 52}, "in_r²SCAN_without_spin": {"density_g_cm3": 12.26, "one_cell's_rough_bulk_modulus_GPa": 240, "states_at_the_Fermi_level_per_eV_and_atom": 0.22, "mean_Bader_charges_e": {"N": -1.66, "Ta": 2.08}}}, "over_the_hops": {"on_Ta_sites": {"substitution_energy_eV": {"count": 4, "mean": {"r²SCAN": -1.2, "PBEsol": -1.11, "RPBE": -1.11}, "r²SCAN's_range": [-1.49, -0.79], "r²SCAN's_standard_error": 0.15, "methods'_agreement_beyond_0.05_eV": {"on_each_member's_sign": {"agree": 4, "disagree": 0}, "on_each_pair's_order": {"agree": 5, "disagree": 0, "too_close_to_tell": 1}}}, "binding_to_the_vacancy_eV": {"count": 3, "mean": {"r²SCAN": 0.11, "PBEsol": 0.11, "RPBE": 0.1}, "r²SCAN's_range": [-0.01, 0.32], "r²SCAN's_standard_error": 0.11, "methods'_agreement_beyond_0.05_eV": {"on_each_member's_sign": {"agree": 1, "disagree": 0, "too_close_to_tell": 2}, "on_each_pair's_order": {"agree": 2, "disagree": 0, "too_close_to_tell": 1}}}, "barrier_eV": {"count": 3, "mean": {"r²SCAN": 0.87, "PBEsol": 0.93, "RPBE": 0.86}, "r²SCAN's_range": [0.15, 1.39], "r²SCAN's_standard_error": 0.37, "methods'_agreement_beyond_0.05_eV": {"on_each_member's_sign": {"agree": 3, "disagree": 0}, "on_each_pair's_order": {"agree": 3, "disagree": 0}}}, "activation_over_the_host's_own_atom_eV": {"count": 3, "mean": {"r²SCAN": -0.23, "PBEsol": -0.21, "RPBE": -0.23}, "r²SCAN's_range": [-0.6, 0.0], "r²SCAN's_standard_error": 0.19, "methods'_agreement_beyond_0.05_eV": {"on_each_member's_sign": {"agree": 2, "disagree": 0, "too_close_to_tell": 1}, "on_each_pair's_order": {"agree": 3, "disagree": 0}}}}}, "hops": [{"hop": 1, "cell": 1, "between_sites_of": "Ta", "barrier_eV": {"r²SCAN": 1.07, "PBEsol": 1.13, "RPBE": 1.04}, "end_over_start_eV": {"r²SCAN": 0.25, "PBEsol": 0.33, "RPBE": 0.33}, "substitution_energy_eV": {"r²SCAN": -1.31, "PBEsol": -1.14, "RPBE": -1.2}, "binding_to_the_vacancy_eV": {"r²SCAN": 0.32, "PBEsol": 0.26, "RPBE": 0.25}, "activation_over_the_host's_own_atom_eV": {"r²SCAN": -0.6, "PBEsol": -0.63, "RPBE": -0.55}, "barrier_of_the_host's_own_atom_eV": {"r²SCAN": 1.34, "PBEsol": 1.49, "RPBE": 1.34}, "vacancy's_formation_energy_with_no_guest_eV": {"PBEsol": 1.95, "RPBE": 0.97}, "log10_of_the_hop's_rate_per_s": {"100 °C": {"r²SCAN": -1.5, "PBEsol": -2.3, "RPBE": -1.2, "spread": 1.1}, "400 °C": {"r²SCAN": 5.2, "PBEsol": 4.7, "RPBE": 5.4, "spread": 0.7}}, "in_r²SCAN": {"with_no_vacancy": {"distance_from_the_site_Å": 0.0, "neighbours": {"N": {"count": 6, "shortest_Å": 2.11, "mean_Å": 2.21}, "Ta": {"count": 11, "shortest_Å": 2.94, "mean_Å": 3.36}}, "charge_e": 2.22, "volume_Å³": 10.8, "moment_μB": 0.0}, "at_the_start": {"neighbours": {"N": {"count": 7, "shortest_Å": 2.04, "mean_Å": 2.33}, "Ta": {"count": 10, "shortest_Å": 3.02, "mean_Å": 3.42}}, "charge_e": 2.35, "volume_Å³": 11.2, "moment_μB": 0.0, "atoms_near": "N -1.30 1.45 -0.61; N -0.13 -1.14 1.82; N 1.64 1.33 -0.79; N -0.99 -1.98 -0.55; N 0.36 1.51 1.70; N 1.80 -1.50 -0.67; N -0.11 -0.31 -2.84; Ta 0.53 -2.90 0.63; Ta 0.08 2.95 -1.24; Ta 2.10 2.32 1.02; Ta 0.82 0.20 3.19; Ta -1.71 1.20 -2.75; Ta 1.48 1.15 -2.94; Ta -1.60 -1.87 -2.56; Ta 1.46 -1.79 -2.74"}, "at_the_top": {"neighbours": {"N": {"count": 5, "shortest_Å": 2.01, "mean_Å": 2.18}, "Ta": {"count": 10, "shortest_Å": 3.14, "mean_Å": 3.47}}, "charge_e": 2.38, "volume_Å³": 11.7, "moment_μB": 0.0}, "moving_most_across_the_top": "the guest", "at_the_end": {"neighbours": {"N": {"count": 7, "shortest_Å": 2.04, "mean_Å": 2.32}, "Ta": {"count": 10, "shortest_Å": 3.09, "mean_Å": 3.34}}, "charge_e": 2.33, "volume_Å³": 11.2, "moment_μB": 0.0}, "jump_Å": 2.02, "neighbours_left_behind": 10, "other_atoms_that_moved_over_1_Å": ["N 1.1"], "band": [[0.0, 0.0], [0.2, 0.34], [0.8, 1.06], [1.2, 0.91], [1.6, 0.69], [1.9, 0.47], [2.0, 0.36], [2.0, 0.28]], "moved_with_spin": false, "rise_in_the_cell's_pressure_from_start_to_top_GPa": 0.25, "estimated_change_at_a_relaxed_volume_eV": {"barrier": 0.0}}}, {"hop": 2, "cell": 1, "between_sites_of": "Ta", "barrier_eV": {"r²SCAN": 0.15, "PBEsol": 0.14, "RPBE": 0.22}, "end_over_start_eV": {"r²SCAN": -2.04, "PBEsol": -1.85, "RPBE": -1.65}, "substitution_energy_eV": {"r²SCAN": -1.2, "PBEsol": -1.1, "RPBE": -1.12}, "binding_to_the_vacancy_eV": {"r²SCAN": -0.01, "PBEsol": 0.06, "RPBE": 0.01}, "activation_over_the_host's_own_atom_eV": {"r²SCAN": -0.08, "PBEsol": -0.14, "RPBE": -0.15}, "barrier_of_the_host's_own_atom_eV": {"r²SCAN": 0.24, "PBEsol": 0.23, "RPBE": 0.36}, "vacancy's_formation_energy_with_no_guest_eV": {"r²SCAN": 3.36, "PBEsol": 3.97, "RPBE": 2.84}, "log10_of_the_hop's_rate_per_s": {"100 °C": {"r²SCAN": 10.9, "PBEsol": 11.0, "RPBE": 10.0, "spread": 1.0}, "400 °C": {"r²SCAN": 12.0, "PBEsol": 12.1, "RPBE": 11.5, "spread": 0.6}}, "host_settled_by_eV": {"r²SCAN": 0.03}, "in_r²SCAN": {"with_no_vacancy": {"distance_from_the_site_Å": 0.0, "neighbours": {"N": {"count": 5, "shortest_Å": 2.22, "mean_Å": 2.31}, "Ta": {"count": 11, "shortest_Å": 2.82, "mean_Å": 3.34}}, "charge_e": 1.73, "volume_Å³": 13.5, "moment_μB": 0.0}, "at_the_start": {"neighbours": {"N": {"count": 5, "shortest_Å": 2.05, "mean_Å": 2.28}, "Ta": {"count": 10, "shortest_Å": 2.91, "mean_Å": 3.39}}, "charge_e": 2.0, "volume_Å³": 13.1, "moment_μB": 0.0, "atoms_near": "N 0.72 -1.88 -0.34; N 1.57 0.17 1.47; N -2.10 -0.76 0.22; N 1.47 1.82 -0.77; N -0.89 -0.08 -2.31; Ta -2.60 1.26 0.39; Ta 0.91 1.06 -2.66; Ta -2.09 -1.60 -1.62; Ta 2.28 2.14 1.13; Ta 2.15 -2.13 -1.41; N -0.43 -1.29 3.11; Ta 0.94 0.10 3.36; N 2.02 -0.74 -2.87"}, "at_the_top": {"neighbours": {"N": {"count": 5, "shortest_Å": 2.13, "mean_Å": 2.34}, "Ta": {"count": 8, "shortest_Å": 2.97, "mean_Å": 3.33}}, "charge_e": 1.94, "volume_Å³": 13.7, "moment_μB": 0.0}, "moving_most_across_the_top": "N, 2.1 Å from the guest", "at_the_end": {"neighbours": {"N": {"count": 5, "shortest_Å": 2.06, "mean_Å": 2.16}, "Ta": {"count": 8, "shortest_Å": 3.06, "mean_Å": 3.44}}, "charge_e": 2.34, "volume_Å³": 11.7, "moment_μB": 0.0}, "jump_Å": 2.56, "neighbours_left_behind": 9, "other_atoms_that_moved_over_1_Å": [], "band": [[0.0, 0.0], [0.2, 0.15], [0.6, 0.09], [1.1, -0.44], [1.6, -1.04], [1.7, -1.12], [2.1, -1.45], [2.7, -2.16], [2.7, -2.07], [2.6, -1.98], [2.6, -2.09]], "band's_warnings": ["neb_end_point"], "moved_with_spin": false, "rise_in_the_cell's_pressure_from_start_to_top_GPa": -0.62, "estimated_change_at_a_relaxed_volume_eV": {"barrier": 0.02}}}, {"hop": 3, "cell": 3, "between_sites_of": "Ta", "no_barrier": "The guest hardly rests at its start, as its path rises by under 0.05 eV, on the band or in the single points.", "no_binding": "The pair falls from its start with hardly any barrier, so that is no resting place.", "substitution_energy_eV": {"r²SCAN": -0.79, "PBEsol": -0.83, "RPBE": -0.78}, "barrier_of_the_host's_own_atom_eV": {"r²SCAN": 0.69, "PBEsol": 0.67, "RPBE": 0.8}, "vacancy's_formation_energy_with_no_guest_eV": {"r²SCAN": 1.88, "PBEsol": 2.37, "RPBE": 1.44}, "in_r²SCAN": {"with_no_vacancy": {"distance_from_the_site_Å": 0.1, "neighbours": {"N": {"count": 5, "shortest_Å": 2.08, "mean_Å": 2.18}, "Ta": {"count": 10, "shortest_Å": 2.9, "mean_Å": 3.3}}, "charge_e": 2.03, "volume_Å³": 11.6, "moment_μB": 0.0}, "at_the_start": {"neighbours": {"N": {"count": 5, "shortest_Å": 2.04, "mean_Å": 2.17}, "Ta": {"count": 8, "shortest_Å": 3.05, "mean_Å": 3.3}}, "charge_e": 2.23, "volume_Å³": 11.9, "moment_μB": 0.1, "cell's_moment_μB": 0.5, "atoms_near": "N -0.18 1.41 1.47; N 1.20 0.21 -1.65; N 1.05 -0.88 1.64; N -1.03 -2.06 0.10; N -1.23 1.49 -1.27; Ta -2.72 -1.14 0.75; Ta 0.16 -2.59 1.66; Ta 0.38 0.21 3.09; Ta -0.07 1.01 -2.95; N 2.48 2.01 0.41; Ta -2.90 1.42 -0.15; Ta 1.90 -1.41 -2.42; N 3.12 -1.44 -0.83; N -2.93 0.75 1.91"}}}, {"hop": 4, "cell": 3, "between_sites_of": "Ta", "barrier_eV": {"r²SCAN": 1.39, "PBEsol": 1.52, "RPBE": 1.33}, "end_over_start_eV": {"r²SCAN": -0.64, "PBEsol": -0.53, "RPBE": -0.54}, "substitution_energy_eV": {"r²SCAN": -1.49, "PBEsol": -1.4, "RPBE": -1.36}, "binding_to_the_vacancy_eV": {"r²SCAN": 0.0, "PBEsol": 0.0, "RPBE": 0.03}, "activation_over_the_host's_own_atom_eV": {"r²SCAN": 0.0, "PBEsol": 0.13, "RPBE": 0.02}, "barrier_of_the_host's_own_atom_eV": {"r²SCAN": 1.38, "PBEsol": 1.4, "RPBE": 1.28}, "vacancy's_formation_energy_with_no_guest_eV": {"r²SCAN": 1.38, "PBEsol": 1.85, "RPBE": 1.02}, "log10_of_the_hop's_rate_per_s": {"100 °C": {"r²SCAN": -5.9, "PBEsol": -7.7, "RPBE": -5.1, "spread": 2.6}, "400 °C": {"r²SCAN": 2.7, "PBEsol": 1.7, "RPBE": 3.2, "spread": 1.5}}, "in_r²SCAN": {"with_no_vacancy": {"distance_from_the_site_Å": 0.1, "neighbours": {"N": {"count": 6, "shortest_Å": 2.1, "mean_Å": 2.29}, "Ta": {"count": 10, "shortest_Å": 2.92, "mean_Å": 3.28}}, "charge_e": 2.09, "volume_Å³": 11.9, "moment_μB": 0.0}, "at_the_start": {"neighbours": {"N": {"count": 6, "shortest_Å": 2.1, "mean_Å": 2.25}, "Ta": {"count": 9, "shortest_Å": 2.95, "mean_Å": 3.28}}, "charge_e": 2.17, "volume_Å³": 11.4, "moment_μB": 0.0, "atoms_near": "N 1.91 -0.17 0.84; N -2.12 0.01 -0.59; N -0.68 0.75 2.04; N 1.23 1.79 -0.68; N -0.38 -1.72 1.47; N 0.62 -0.43 -2.23; Ta 2.61 0.06 -1.36; Ta -1.75 -2.42 0.03; Ta -2.55 1.23 1.03; Ta -1.49 -0.42 -2.65; N -0.05 -2.89 -1.07; Ta 1.11 0.00 2.89; Ta 2.63 1.87 1.00; Ta -1.79 -0.89 2.82"}, "at_the_top": {"neighbours": {"N": {"count": 6, "shortest_Å": 2.05, "mean_Å": 2.28}, "Ta": {"count": 7, "shortest_Å": 2.84, "mean_Å": 3.19}}, "charge_e": 2.23, "volume_Å³": 11.3, "moment_μB": 0.0, "atoms_near": "N 1.20 1.25 1.09; N -0.84 -1.62 -1.01; N -1.13 -0.49 1.71; N -0.01 0.87 -2.10; N 2.02 -0.59 -1.13; N -2.51 1.22 -0.38; Ta -2.62 -1.05 0.22; Ta 2.02 1.51 -1.33; Ta 0.53 -1.23 -2.52; N 1.18 -2.40 1.80; Ta 0.38 1.32 3.03; N 0.89 3.15 -0.69; Ta -2.15 0.91 -2.45; N -1.43 2.05 2.38; Ta 2.95 0.46 1.83; N 1.57 -0.34 3.17"}, "moving_most_across_the_top": "the guest", "at_the_end": {"neighbours": {"N": {"count": 6, "shortest_Å": 2.07, "mean_Å": 2.23}, "Ta": {"count": 9, "shortest_Å": 3.01, "mean_Å": 3.31}}, "charge_e": 2.25, "volume_Å³": 11.2, "moment_μB": 0.0}, "jump_Å": 2.58, "neighbours_left_behind": 9, "other_atoms_that_moved_over_1_Å": [], "band": [[0.0, 0.0], [0.2, 0.02], [0.6, 0.38], [1.0, 1.0], [1.5, 1.44], [1.9, 0.88], [2.4, -0.38], [2.6, -0.58]], "moved_with_spin": false, "rise_in_the_cell's_pressure_from_start_to_top_GPa": 0.56, "estimated_change_at_a_relaxed_volume_eV": {"barrier": -0.01}}}], "run_times": ["r²SCAN relaxations and elastic bands in our DFT code, for a hop into a vacancy, 4 runs (116 atoms): 47 to 61 s each on one H200.", "searches for lower electronic states, and single points in r²SCAN, PBEsol and RPBE, in our DFT code, 5 runs (116 to 117 atoms): 42 to 170 s each on one H200.", "a search for paths on the learned potential PET-MAD-S 1.6, 4 runs (116 atoms): 370 to 491 s each on 4 vCPUs (AMD EPYC).", "r²SCAN relaxations and elastic bands in our DFT code, for a hop into a vacancy, 4 runs (116 atoms): 761 to 2,399 s each on 16 vCPUs (AMD EPYC 9755, Intel Xeon, Intel Xeon 6975P-C).", "searches for lower electronic states, and single points in r²SCAN, PBEsol and RPBE, in our DFT code, 5 runs (116 to 117 atoms): 46 to 156 s each on one H100.", "r²SCAN relaxations in our DFT code, of a guest on the host's site, 4 runs (117 atoms): 185 to 267 s each on 8 vCPUs (AMD EPYC).", "searches for lower electronic states, and single points in r²SCAN, PBEsol and RPBE, in our DFT code, 6 runs (116 to 117 atoms): 1,197 to 9,614 s each on 16 vCPUs (AMD EPYC, AMD EPYC 9755, Intel Xeon).", "r²SCAN relaxation of an element's crystal in our DFT code, 2 runs (1 to 2 atoms): 11 to 12 s each on 8 vCPUs (AMD EPYC).", "PBEsol relaxation of an element's crystal in our DFT code, 2 runs (1 to 2 atoms): 8 s each on 8 vCPUs (AMD EPYC).", "RPBE relaxation of an element's crystal in our DFT code, 2 runs (1 to 2 atoms): 9 s each on 8 vCPUs (AMD EPYC)."]}